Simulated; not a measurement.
{"step": "the O vacancy + H₂ → 2 H on its cations", "site": "a vacancy of O", "place": "1.6 Å into the amorphous InGaZnO₄ from interface 2, amorphous InGaZnO₄ over amorphous Al₂O₃", "stack": "amorphous Al₂O₃ on amorphous InGaZnO₄", "series": ["the reactions of one O vacancy (at O109, a vacancy of O) in a stack of amorphous Al₂O₃ on amorphous InGaZnO₄, by the reagent", "the step the O vacancy + H₂ → 2 H on its cations, at the O vacancy of amorphous InGaZnO₄ in a stack of amorphous Al₂O₃ on amorphous InGaZnO₄, by its depth at interface 2, amorphous InGaZnO₄ over amorphous Al₂O₃", "the O vacancy + H₂ → 2 H on its cations, at the vacancy that O109 leaves in a stack of amorphous Al₂O₃ on amorphous InGa₃Zn₂O₈, and in stacks made from the same glass, by the channel's share of In among In and Ga"], "model": "The clean cell has 270 atoms and is 11.0 × 11.0 Å in the plane. It repeats 14 Å of amorphous InGaZnO₄ and 11 Å of amorphous Al₂O₃, with no vacuum. The periodic stack has 14 Å of amorphous InGaZnO₄ and 11 Å of amorphous Al₂O₃, with two abrupt interfaces and no hydrogen. Both glasses were melted and quenched together, with walls to keep their cations from mixing, on the learned potential NEP89, and then annealed on the learned potential PET-MAD, while a restraint kept the layers from polarising along the normal. This one was chosen from 8 that r²SCAN relaxed, by their energies, gaps, built-in fields and odd coordinations. r²SCAN aged it by keeping whichever of 630 local disturbances lowered it, and relaxed its atoms and its period at a fixed area. The disorder of so small a cell leaves a built-in field of about 0.4 V/nm in the amorphous InGaZnO₄, in r²SCAN. It is one model of many possible local structures.", "method": "Plane-wave PAW DFT in our DFT code, with waves that fade out about a cutoff of 510 eV and end at 561, the one k-point (¼, ¼, ¼) and 0.01 eV of Gaussian smearing. A model of springs sketched routes for this step, with its possible partners and the sides from which they meet. A learned potential followed those, and proposed 2 routes. The meta-GGA r²SCAN took a single point at each one's top, and relaxed the ends of each, with all atoms free in a fixed lattice. It ran a climbing-image nudged elastic band of five inner images on 2 of them, and the one with about the lowest top is given, with a preference for the named bonds and for low ends. The screened hybrid HSE06 then relaxed that route's ends and band again. The values in the double range-separated hybrid HISS are single points on HSE06's structures. The values in r²SCAN+rVV10 and the GGA RPBE are single points on r²SCAN's structures. The periodic images of each stage's fitted dipole are removed by this study's own model of layered dielectrics. Every functional's start, top and end were solved with a search for lower electronic states. This is one step at one site of one model, and another mechanism can be lower. The energies have no vibrations, tunnelling or temperature.", "known_errors": "Against 10 measured activation energies of H₂'s reaction with dangling bonds and of the H's loss, with zero-point terms, HSE06 was 0.35 eV off on average (16% of their size). That missed our marks, but beat predicting no change between like cases. The others' mean misses were: HISS 0.36 eV (17%), r²SCAN 0.39 eV (18%). At the Si and Ge of a channel, its barriers counted from H₂ in the gas were on average 0.33 eV too low (21%), and its energies to free an H atom 0.48 eV too high (18%). Some of the measured barriers count from H₂ dissolved in the oxide, which could move that first error by 0.1 eV (6%) either way. Those are all in Si, SiGe, SiC or SiO₂, and no other material's, passivant's or step's energy was checked. In 162 cases drawn at random, a wider search from another seed found a top over 0.1 eV lower in r²SCAN for 11, by up to 1.05 eV (65% of its barrier). In 124 cases, VASP's r²SCAN barrier on the same structures differed by 0.01 eV on average (0.9%). A site alone was relaxed once from the clean stack's structure, with no search for lower forms. ", "notes": ["The two paths differ in whether In22–O65 and In35–O65 change, so some of the functionals' spread may come from that."], "conventions": "The reaction energy is the end's less the start's. Each is this route's own local minimum, with the reactants or the products side by side, and their lowest form can lie well under it. Atoms keep their numbers in the clean stack, but for added ones and the site's own H, which follow those, and z runs across the layers. Each near atom is given in one periodic image, so a bond may cross the cell's edge. An IAO charge is an atom's charge in our DFT code's intrinsic atomic orbitals.", "bonds_in_HSE06": {"broken": ["In22–O65", "In35–Zn49", "H271–H272"], "formed": ["In32–H272", "In35–O65", "In35–H271", "Zn49–H271", "Zn55–H272"]}, "barrier_eV": {"HSE06": 1.34, "HISS": 1.43, "r²SCAN": 1.19, "r²SCAN+rVV10": 1.19, "RPBE": 1.25}, "reverse_barrier_eV": {"HSE06": 0.98, "HISS": 1.09, "r²SCAN": 0.94, "r²SCAN+rVV10": 0.94, "RPBE": 0.92}, "reaction_energy_eV": {"HSE06": 0.35, "HISS": 0.34, "r²SCAN": 0.25, "r²SCAN+rVV10": 0.25, "RPBE": 0.33}, "eV over the neutral site alone and H₂ in the gas": {"start": {"HSE06": 0.73, "HISS": 0.69, "r²SCAN": 0.64, "r²SCAN+rVV10": 0.52, "RPBE": 1.05}, "top": {"HSE06": 2.07, "HISS": 2.12, "r²SCAN": 1.83, "r²SCAN+rVV10": 1.7, "RPBE": 2.3}, "end": {"HSE06": 1.09, "HISS": 1.03, "r²SCAN": 0.89, "r²SCAN+rVV10": 0.77, "RPBE": 1.38}}, "agreement_of_the_functionals": {"spread_of_the_barrier": "0.24 eV, or 18% of HSE06's barrier", "all_give_the_reaction_energy_one_sign": true}, "paths": {"HSE06": {"distance_along_it_angstrom": [0.0, 0.86, 1.83, 2.78, 3.64, 4.55, 5.27], "uncorrected_energy_eV": [0.0, 0.03, 0.12, 0.44, 1.34, 0.55, 0.36], "lengths_angstrom": {"In22–O65": [2.28, 2.31, 2.38, 2.38, 2.34, 2.35, 2.59], "In32–H271": [2.62, 2.7, 2.53, 2.64, 2.79, 3.16, 3.44], "In32–H272": [2.83, 2.59, 2.61, 2.69, 2.67, 2.36, 2.06], "In35–Zn49": [2.75, 2.74, 2.72, 2.75, 2.91, 3.2, 3.25], "In35–O65": [2.65, 2.65, 2.64, 2.71, 2.65, 2.51, 2.33], "In35–H271": [2.65, 2.57, 2.56, 2.45, 2.04, 1.85, 1.91], "Zn49–H271": [3.82, 3.48, 2.83, 2.31, 1.8, 1.61, 1.62], "Zn55–H272": [2.52, 2.5, 2.4, 2.04, 1.69, 1.68, 1.77], "H271–H272": [0.74, 0.74, 0.75, 0.77, 1.23, 2.08, 2.27]}}, "r²SCAN": {"distance_along_it_angstrom": [0.0, 1.0, 1.84, 2.66, 3.6, 4.42, 5.15], "uncorrected_energy_eV": [0.0, 0.05, 0.14, 0.38, 1.19, 0.5, 0.25], "lengths_angstrom": {"In32–H271": [2.62, 2.64, 2.5, 2.63, 2.79, 3.1, 3.43], "In32–H272": [2.82, 2.55, 2.61, 2.71, 2.66, 2.38, 2.09], "In35–Zn49": [2.75, 2.73, 2.72, 2.73, 2.89, 3.17, 3.25], "In35–H271": [2.64, 2.56, 2.56, 2.5, 2.08, 1.87, 1.92], "Zn49–H271": [3.78, 3.33, 2.75, 2.33, 1.77, 1.59, 1.6], "Zn55–H272": [2.48, 2.45, 2.39, 2.05, 1.67, 1.65, 1.71], "H271–H272": [0.74, 0.74, 0.75, 0.77, 1.23, 2.02, 2.28]}}}, "hydrogen's_vibrations_in_r²SCAN": {"moving_atoms_with_all_others_held": ["H271", "H272"], "harmonic_modes_per_cm": {"start": [192, 426, 533, 623, 746, 4351], "top": ["914i", 619, 900, 975, 1154, 1294], "end": [604, 717, 788, 976, 1338, 1711], "H₂ in the gas": [4437]}, "zero_point_energy_to_add_eV": {"barrier": {"H": -0.119, "D": -0.085}, "top_over_H₂_in_the_gas": {"H": 0.03, "D": 0.02}, "reverse_barrier": {"H": -0.074, "D": -0.052}, "reaction_energy": {"H": -0.046, "D": -0.032}}}, "rates": {"about": "Estimates as (kT/h) exp(−barrier/kT), with any zero-point term above, and with no entropy or tunnelling. They are for atoms that already lie as at that end, so the supply of a reactant isn't in them. A barrier under 0.15 eV has none, nor has a path with no top between its ends, or an end that is held or that lies over a dip. The isotope ratio is from the harmonic partition functions of the modes above. An error of 0.1 eV is a factor of 18 at 125 °C, and of 6 at 400 °C.", "forward at 125 °C": {"log10_per_second": {"HSE06": -2.5, "HISS": -3.7, "r²SCAN": -0.6, "r²SCAN+rVV10": -0.6, "RPBE": -1.4}, "spread_in_decades": 3.1, "rate_over_that_with_D_for_every_moving_H": 4.4}, "forward at 400 °C": {"log10_per_second": {"HSE06": 4.0, "HISS": 3.3, "r²SCAN": 5.1, "r²SCAN+rVV10": 5.1, "RPBE": 4.7}, "spread_in_decades": 1.8, "rate_over_that_with_D_for_every_moving_H": 2.8}, "reverse at 125 °C": {"log10_per_second": {"HSE06": 1.5, "HISS": 0.1, "r²SCAN": 2.0, "r²SCAN+rVV10": 2.0, "RPBE": 2.2}, "spread_in_decades": 2.1, "rate_over_that_with_D_for_every_moving_H": 2.0}, "reverse at 400 °C": {"log10_per_second": {"HSE06": 6.4, "HISS": 5.5, "r²SCAN": 6.7, "r²SCAN+rVV10": 6.7, "RPBE": 6.8}, "spread_in_decades": 1.3, "rate_over_that_with_D_for_every_moving_H": 1.7}}, "electrons_in_HSE06": {"gap of amorphous InGaZnO₄, eV": 2.62, "start": {"iao_charges": {"H271": 0.04, "H272": 0.01, "Zn49": 1.3, "Zn55": 1.44, "In35": 0.52, "In32": 1.21}, "localised orbitals over the valence edge of amorphous InGaZnO₄": [{"eV": 0.76, "spin": "both", "filling": 1.0, "largest_shares": {"Zn49": 0.2, "In35": 0.16, "Zn55": 0.1, "O126": 0.08}}]}, "top": {"iao_charges": {"H271": -0.17, "H272": -0.37, "Zn49": 1.41, "Zn55": 1.51, "In35": 0.8, "In32": 1.23}, "localised orbitals over the valence edge of amorphous InGaZnO₄": [{"eV": 1.65, "spin": "both", "filling": 1.0, "largest_shares": {"H272": 0.28, "H271": 0.13, "Zn49": 0.1, "In35": 0.09}}]}, "end": {"iao_charges": {"H271": -0.39, "H272": -0.43, "Zn49": 1.49, "Zn55": 1.49, "In35": 1.06, "In32": 1.14}, "localised orbitals over the valence edge of amorphous InGaZnO₄": [{"eV": 0.53, "spin": "both", "filling": 1.0, "largest_shares": {"H272": 0.36, "H271": 0.1, "O209": 0.08, "Zn55": 0.07}}]}}, "ends_in_HSE06": {"start": [{"atom": "H271", "bonds_angstrom": {"H272": 0.743}}, {"atom": "H272", "bonds_angstrom": {"H271": 0.743}}, {"atom": "Zn49", "bonds_angstrom": {"O94": 2.048, "O63": 2.054, "O80": 2.119, "In35": 2.754, "Zn55": 2.846}}, {"atom": "Zn55", "bonds_angstrom": {"O120": 1.938, "O116": 1.945, "O136": 2.006, "Zn49": 2.846}, "bond_angles_degrees": [78.9, 98.9, 100.0, 100.4, 115.1, 144.5]}, {"atom": "In35", "bonds_angstrom": {"O231": 2.082, "O256": 2.263, "O126": 2.287, "O91": 2.29, "Zn49": 2.754}}, {"atom": "In32", "bonds_angstrom": {"O257": 2.057, "O256": 2.105, "O209": 2.115, "O80": 2.149, "O135": 2.215}}], "end": [{"atom": "H271", "bonds_angstrom": {"Zn49": 1.619, "In35": 1.91}, "bond_angles_degrees": [134.3]}, {"atom": "H272", "bonds_angstrom": {"Zn55": 1.766, "In32": 2.063}, "bond_angles_degrees": [165.8]}, {"atom": "Zn49", "bonds_angstrom": {"H271": 1.619, "O80": 1.973, "O94": 1.998, "O63": 2.007}, "bond_angles_degrees": [81.3, 95.9, 108.4, 112.6, 126.6, 132.1]}, {"atom": "Zn55", "bonds_angstrom": {"H272": 1.766, "O120": 1.966, "O136": 2.015, "O116": 2.107}, "bond_angles_degrees": [93.0, 100.1, 101.2, 104.8, 105.6, 145.3]}, {"atom": "In35", "bonds_angstrom": {"H271": 1.91, "O231": 2.051, "O256": 2.191, "O126": 2.224, "O91": 2.249, "O65": 2.325}}, {"atom": "In32", "bonds_angstrom": {"H272": 2.063, "O209": 2.149, "O256": 2.154, "O257": 2.158, "O135": 2.161, "O80": 2.207}}]}, "near_atoms_in_HSE06_angstrom": {"start": {"H272": [1.14, -0.3, 0.31], "H271": [1.45, -0.86, 0.7], "Zn55": [-0.4, 1.69, 0.11], "O136": [1.24, 1.87, -1.04], "O209": [-1.04, -1.83, -1.5], "In32": [-0.41, -2.66, 0.34], "O208": [1.48, -0.8, -2.08], "Zn49": [-2.28, -0.17, 1.18], "O120": [-1.74, 1.67, -1.29], "O65": [1.91, 1.49, 1.64], "In35": [-0.01, 0.03, 2.73], "O256": [0.21, -2.19, 2.29], "O135": [1.75, -2.83, -0.1], "Zn46": [3.15, 1.35, 0.09], "O80": [-2.5, -2.15, 0.48], "Al181": [2.65, -1.73, -1.11], "Al166": [0.26, -1.99, -2.68], "O116": [-0.92, 3.29, 1.08], "Al148": [-2.85, -1.49, -1.27], "O94": [-3.57, 0.02, -0.39], "O114": [3.67, -0.47, -0.46], "Al155": [-3.48, 1.87, -0.8], "O231": [1.82, -0.43, 3.61], "O88": [-3.61, 2.11, 1.04], "Ga16": [-1.14, 3.15, 2.89], "O126": [-1.13, 1.63, 3.91], "O63": [-3.61, -0.15, 2.75], "O257": [-0.1, -4.67, 0.64], "O91": [-1.11, -1.06, 4.42], "In22": [3.27, 1.04, 3.42], "Ga5": [1.76, -4.69, 0.38], "Zn52": [-2.54, 0.24, 4.39], "Ga15": [-4.66, 1.42, 2.36]}, "top, those over 0.1 Å from the start": {"H272": [0.0, 0.0, 0.0], "H271": [-0.66, 0.07, 1.03], "Zn55": [-0.27, 1.66, -0.11], "O136": [1.38, 1.95, -1.14], "Zn49": [-2.4, -0.3, 1.33], "O65": [1.8, 1.39, 1.63], "In35": [0.0, -0.03, 2.96], "Zn46": [3.02, 1.32, 0.04], "O116": [-0.83, 3.17, 1.05], "O231": [1.85, -0.47, 3.75], "O63": [-3.69, -0.17, 2.83], "O91": [-1.16, -1.12, 4.51]}, "end, those over 0.1 Å from the start": {"H272": [-0.06, -0.35, 0.14], "H271": [-1.28, 0.53, 1.85], "Zn55": [-0.29, 1.4, 0.02], "O209": [-1.12, -1.96, -1.62], "In32": [-0.29, -2.39, 0.31], "Zn49": [-2.52, -0.29, 1.22], "O65": [1.57, 1.34, 1.65], "In35": [0.18, 0.06, 3.0], "O256": [0.27, -2.03, 2.36], "O135": [1.81, -2.77, -0.05], "Zn46": [2.96, 1.3, 0.07], "O116": [-0.79, 3.16, 1.07], "O231": [1.99, -0.45, 3.82], "O63": [-3.7, -0.15, 2.83], "O257": [-0.11, -4.52, 0.62], "In22": [3.37, 1.03, 3.48]}}, "other_routes_in_r²SCAN": ["Its top lies 0.02 eV over the given one's."], "run_times": ["r²SCAN relaxation in our DFT code (270 atoms): 71 s on 16 vCPUs (AMD EPYC).", "r²SCAN single point with a search for lower states in our DFT code, 5 runs (269 to 271 atoms): 135 to 481 s each on 16 vCPUs (AMD EPYC, Intel Xeon).", "sketches of the reaction's routes from a model of springs: 6 s on 2 vCPUs (AMD EPYC).", "searches for saddles and their ends with a learned potential, and not DFT (271 atoms): 48 s on one shared H100.", "r²SCAN single point in our DFT code, 2 runs (271 atoms): 76 to 92 s each on 16 vCPUs (Intel Xeon).", "r²SCAN relaxation of a reaction's end in our DFT code, 5 runs (269 to 271 atoms): 144 to 271 s each on 16 vCPUs (Intel Xeon).", "r²SCAN elastic band in our DFT code, 2 runs (271 atoms): 1,177 to 3,289 s each on 16 vCPUs (AMD EPYC, Intel Xeon).", "HSE06 relaxation in our DFT code (270 atoms): 19 s on one H200.", "HSE06 single point with a search for lower states in our DFT code, 5 runs (269 to 271 atoms): 35 to 36 s each on one H200.", "HSE06 relaxation of a reaction's end in our DFT code, 3 runs (269 to 271 atoms): 16 to 20 s each on one H200.", "HSE06 elastic band in our DFT code (271 atoms): 105 s on one H200.", "HISS single point with a search for lower states in our DFT code, 4 runs (269 to 271 atoms): 49 to 63 s each on one H200.", "HISS single point with a search for lower states in our DFT code (270 atoms): 63 s on one H100.", "RPBE single point with a search for lower states in our DFT code, 5 runs (269 to 271 atoms): 80 to 162 s each on 16 vCPUs (AMD EPYC, Intel Xeon).", "r²SCAN+rVV10 single point with a search for lower states in our DFT code, 5 runs (269 to 271 atoms): 106 to 301 s each on 16 vCPUs (AMD EPYC, Intel Xeon).", "r²SCAN displacements of hydrogen in our DFT code, 3 runs (271 atoms): 425 to 837 s each on 16 vCPUs (AMD EPYC, Intel Xeon)."]}